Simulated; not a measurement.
{"formula": "LiPdAu2O4", "space_group": "C2/m", "property": "orbital make-up of the electronic states", "method": {"name": "r²SCAN, with Löwdin's projections of the states", "program": "our DFT code", "known_error": "In our tests on 61 crystals, our DFT code and VASP agreed within 0.05 eV on a centre and 1 point on a share nine times in ten, but another choice of orbitals often changes a share by 10 to 60% of itself, and typically moves a centre by 0.1 eV, or by 0.3 for an early metal's d and 0.7 for a metal's p."}, "notes": ["Our DFT code projects the states on free atoms' orbitals, made orthogonal by Löwdin's method, and our own script averages over energy, so counts and shares are approximate.", "A shell's centre is the mean energy of the middle 80% of its filled states, over all its element's atoms, and its marks are the means around their 10% and 90% points. Its count includes its share of the bonds, so a formally empty shell has one too.", "What a shell has below the lowest energy that is counted, as in the 2s bands of N, O and F, is left out, so its count can be short.", "Energies are from the Fermi level, and states are counted down to −12 eV. A shell may have gaps between its marks, so its centre is a mean and needn't be a level. Weight in a distant band can pull a mark far out, and the centre too.", "Densities of states are of both spins, and are converged to about 5%, except beside narrow peaks and in dips. Those at the Fermi level are averaged over about 0.1 eV, so beside a steep edge they take in its tail.", "The rest of the states lies in shells that aren't named, such as most elements' outer s, or in no orbital, as between the atoms. Most metals' empty p shells aren't projected on, so their neighbours' counts and shares take in part of that weight.", "These states are calculated without spin–orbit coupling, which would split Au 5d."], "values": {"filled_shells": {"Pd 4d": {"electrons_per_atom": 7.9, "centre_eV": -4.13, "lower_mark_eV": -7.0, "upper_mark_eV": -1.3}, "Au 5d": {"electrons_per_atom": 9.2, "centre_eV": -4.01, "lower_mark_eV": -6.2, "upper_mark_eV": -1.6}, "O 2p": {"electrons_per_atom": 4.9, "centre_eV": -3.59, "lower_mark_eV": -6.9, "upper_mark_eV": -0.8}}, "states_at_the_fermi_level_per_eV_per_atom": 0.41, "mean_states_per_eV_per_atom_in_ranges_from_the_fermi_level": {"−1.5 to 0 eV": 0.65, "−0.3 to 0 eV": 0.44, "0 to 0.3 eV": 0.36, "0 to 1.5 eV": 0.2}, "shares_at_the_fermi_level_percent": {"O 2p": 41, "Au 5d": 36, "Pd 4d": 7, "the rest": 15}, "states_at_the_fermi_level_per_eV_per_atom_of_its_element": {"Pd 4d": 0.24, "Au 5d": 0.58, "O 2p": 0.34}}, "structure": {"cell": {"a": 12.186, "b": 3.048, "c": 5.128, "beta": 97.7}, "sites": [["Li", "2a", 0, 0, 0], ["Pd", "2d", 0, 0.5, 0.5], ["Au", "4i", 0.2513, 0, 0.7367], ["O", "4i", 0.0843, 0, 0.6896], ["O", "4i", 0.4134, 0, 0.8046]], "relaxed_in": "r²SCAN", "starting_structure": "a calculated one, made by putting other elements into a structure from the Materials Project or the Crystallography Open Database and relaxing it with the learned potential PET-OMat"}, "ground_state": {"method": "r²SCAN", "program": "our DFT code", "energy_above_hull_meV_per_atom": 25, "magnetic_order": "none"}, "notes_on_the_results": {"notes": ["Within 1.5 eV of the Fermi level the density of states, per eV and atom and averaged over about 0.1 eV, is highest (0.88) at −1.15 eV. Unaveraged, it is under 0.002, as in a gap or a very light band, from about +0.53 to +0.88 eV."]}, "run_times": {"this_property": ["Our DFT code, r²SCAN single point with density of states (8 atoms, 1,008 k-points, 6,292-point k-mesh for the density of states): 51 s on 16 vCPUs (Intel Xeon)."]}}